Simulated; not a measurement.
{"formula": "Sr2H2IBr", "space_group": "P4mm", "property": "Bader charges", "method": {"name": "r²SCAN+rVV10, with Bader's analysis of the density", "program": "our DFT code", "known_error": "In our tests on over 100 crystals, our DFT code's and VASP's mean charges of an element differed by 0.01 e in the median, and by about 0.3 e at most, in perchlorates, where our DFT code's match a calculation with all the electrons."}, "notes": ["A Bader charge is not an oxidation state: in a salt it's usually smaller, and in an alloy it also counts how the atoms share the space.", "Our own script averages the atoms' charges, and gives any maximum of the density on a bond between two like atoms of a non-metal or metalloid to those atoms.", "The values leave out spin–orbit coupling.", "The remaining notes are on the crystal's structure and ground state.", "The gap in r²SCAN+rVV10 is typically 20 to 30% too narrow, by our tests."], "caution": "The crystal's structure or ground state is in some doubt; see the notes after the results.", "structure": {"cell": {"a": 4.247, "c": 7.851}, "sites": [["Sr", "1a", 0, 0, 0], ["Sr", "1b", 0.5, 0.5, 0.3384], ["H", "2c", 0.5, 0, 0.1786], ["I", "1a", 0, 0, 0.5397], ["Br", "1b", 0.5, 0.5, 0.8645]], "relaxed_in": "r²SCAN+rVV10", "starting_structure": "a calculated one, made by putting other elements into a structure from the Materials Project or the Crystallography Open Database and relaxing it with the learned potential PET-OMat"}, "values": {"mean_charges_e": {"Sr": 1.53, "H": -0.74, "I": -0.77, "Br": -0.81}, "mean_basin_volumes_Å3": {"Sr": 19.0, "H": 11.8, "I": 44.5, "Br": 35.5}}, "ground_state": {"method": "r²SCAN+rVV10", "program": "our DFT code", "energy_above_hull_meV_per_atom": 6, "magnetic_order": "none"}, "notes_on_the_results": {"notes": ["The remaining notes are on the crystal's structure and ground state.", "The crystal's strongest bonds, judged by their lengths, formed layers before its relaxation, and now form a three-dimensional network."]}, "run_times": {"this_property": ["Our DFT code, r²SCAN+rVV10 single point with Bader charges (6 atoms, 294 k-points): 11 s on 4 vCPUs (Intel Xeon)."]}}